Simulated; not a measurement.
{"series": "SiIN(CH3)2*, on the clean faces of conductors", "what_changes": "the face", "about": "These values are gathered from the members' own records, and the series may have further members that aren't given here. A pair of members is compared in the methods that have both. The methods disagree on it if two put it in opposite orders, each by more than any stated margin, and it's otherwise too close to tell if one is within that margin. Signs are counted likewise. A percentage is null where the mean size is within the margin. Agreement between methods doesn't show that they're right.", "quantities": [{"quantity": "the energy of 2 CH4(g) + NH3(g) + SiH4(g) + HI(g) → SiIN(CH3)2* + 5 H2(g), in eV", "methods_and_checks": ["Plane-wave PAW DFT. rev-vdW-DF2 made the structures and vibrations, from starts that learned potentials proposed, and r²SCAN+rVV10, optB88-vdW and RPBE are single points on those structures. optB88-vdW is close kin to rev-vdW-DF2, so their agreement shows little, and RPBE has no dispersion, so it binds large fragments too weakly. A star marks what is adsorbed. Each fragment is alone in its cell on a clean face, where a film that grows is crowded and rough. Energies are electronic, with no zero-point energy unless they say so. Against 9 binding energies of H, O and small molecules on Ru, Rh and Ir, derived from measurements, the mean absolute error was 0.33 eV (29% of the mean size) in rev-vdW-DF2, 0.49 (43%) in r²SCAN+rVV10, 0.33 (29%) in optB88-vdW and 0.29 (25%) in RPBE. In rev-vdW-DF2, all of them were too strong. RPBE's error is mostly that of NH₃ and two alkanes, which it binds too weakly or not at all. In rev-vdW-DF2, 7 differences between them of over 0.2 eV (0.61 on average) were 25% off, and 100% had the right sign. So rev-vdW-DF2 missed our pass mark (0.2 eV and 25%, with differences under 50% off and 85% right in sign). Trends between faces are barely tested. No measured case had a halogen, a precursor or a large ligand, or was on Mo or a compound."], "members": [{"member": "C49-TiSi₂(021)", "rev-vdW-DF2": -0.54, "r²SCAN+rVV10": -0.37, "optB88-vdW": -0.51, "RPBE": 1.11}, {"member": "C54-TiSi₂(111)", "rev-vdW-DF2": -0.28, "r²SCAN+rVV10": -0.01, "optB88-vdW": -0.28, "RPBE": 1.34}, {"member": "C54-TiSi₂(131)", "note": "It is 0.84 eV higher in rev-vdW-DF2 in the lowest pose found with no bond past the usual limit. In DFT 4 of its 6 starts didn't stay whole, and the lowest of those became SiN(CH3)2* + I*, so this minimum may be a high and short-lived one, whose energy is no guide to how strongly the face binds it.", "rev-vdW-DF2": -1.93, "r²SCAN+rVV10": -1.85, "optB88-vdW": -1.93, "RPBE": -0.11}, {"member": "HfSi(210)", "note": "In DFT 1 of its 5 starts didn't stay whole, and the lowest of those became SiN(CH3)2* + I*, so this minimum may be a high and short-lived one, whose energy is no guide to how strongly the face binds it.", "rev-vdW-DF2": -1.07, "r²SCAN+rVV10": -0.78, "optB88-vdW": -1.09, "RPBE": 0.85}, {"member": "Mo₃Si(110)", "rev-vdW-DF2": -0.9, "r²SCAN+rVV10": -0.72, "optB88-vdW": -0.93, "RPBE": 0.81}, {"member": "Mo₅Si₃(110)", "rev-vdW-DF2": -0.65, "r²SCAN+rVV10": -0.42, "optB88-vdW": -0.72, "RPBE": 1.04}, {"member": "NbSi₂(10-12)", "rev-vdW-DF2": -0.87, "r²SCAN+rVV10": -0.65, "optB88-vdW": -0.79, "RPBE": 0.97}, {"member": "TaSi₂(10-12)", "rev-vdW-DF2": -0.87, "r²SCAN+rVV10": -0.69, "optB88-vdW": -0.78, "RPBE": 0.99}, {"member": "TiSi(210)", "rev-vdW-DF2": -0.91, "r²SCAN+rVV10": -0.56, "optB88-vdW": -0.92, "RPBE": 1.04}, {"member": "Ti₅Si₃(0001)", "note": "It has no spin in r²SCAN+rVV10, which would make the slab a stronger magnet. Its energy includes rev-vdW-DF2's change with spin less the clean slab's, of -0.01 eV. It had the program's warning on its electronic state: unconfirmed state.", "rev-vdW-DF2": -1.97, "r²SCAN+rVV10": -1.78, "optB88-vdW": -1.98, "RPBE": -0.02}, {"member": "ZrSi₂(021)", "rev-vdW-DF2": -0.56, "r²SCAN+rVV10": -0.43, "optB88-vdW": -0.59, "RPBE": 1.01}, {"member": "hexagonal MoSi₂(10-11)", "rev-vdW-DF2": -0.97, "r²SCAN+rVV10": -0.79, "optB88-vdW": -0.88, "RPBE": 0.96}, {"member": "tetragonal MoSi₂(110)", "note": "In DFT 1 of its 5 starts didn't stay whole, and the lowest of those became SiN(CH3)2* + I*, so this minimum may be a high and short-lived one, whose energy is no guide to how strongly the face binds it.", "rev-vdW-DF2": -1.19, "r²SCAN+rVV10": -0.85, "optB88-vdW": -1.19, "RPBE": 0.86}, {"member": "tetragonal MoSi₂(112)", "note": "In DFT 1 of its 5 starts didn't stay whole, and the lowest of those became N(CH3)2* + I* + Si*, so this minimum may be a high and short-lived one, whose energy is no guide to how strongly the face binds it.", "rev-vdW-DF2": -0.62, "r²SCAN+rVV10": -0.48, "optB88-vdW": -0.61, "RPBE": 1.13}, {"member": "tetragonal WSi₂(112)", "note": "In DFT 1 of its 5 starts didn't stay whole, and the lowest of those became N(CH3)2* + I* + Si*, so this minimum may be a high and short-lived one, whose energy is no guide to how strongly the face binds it.", "rev-vdW-DF2": -0.64, "r²SCAN+rVV10": -0.52, "optB88-vdW": -0.63, "RPBE": 1.11}], "agreement": {"margin": 0.05, "all methods but RPBE": {"on_each_member's_sign": {"agree": 14, "disagree": 0, "too_close_to_tell": 1}, "on_each_pair's_order": {"agree": 86, "disagree": 4, "too_close_to_tell": 15}}, "all methods": {"on_each_member's_sign": {"agree": 1, "disagree": 13, "too_close_to_tell": 1}, "on_each_pair's_order": {"agree": 73, "disagree": 7, "too_close_to_tell": 25}}, "r²SCAN+rVV10 against rev-vdW-DF2": {"on_each_member's_sign": {"agree": 14, "disagree": 0, "too_close_to_tell": 1}, "on_each_pair's_order": {"agree": 89, "disagree": 0, "too_close_to_tell": 16}, "mean_difference": 0.205, "mean_absolute_difference_as_percent_of_the_mean_size": 22.0, "mean_absolute_difference_in_changes_between_members_as_percent_of_their_mean_size": 18.0}, "optB88-vdW against rev-vdW-DF2": {"on_each_member's_sign": {"agree": 15, "disagree": 0}, "on_each_pair's_order": {"agree": 90, "disagree": 0, "too_close_to_tell": 15}, "mean_difference": 0.00933, "mean_absolute_difference_as_percent_of_the_mean_size": 3.4, "mean_absolute_difference_in_changes_between_members_as_percent_of_their_mean_size": 10.1}, "RPBE against rev-vdW-DF2": {"on_each_member's_sign": {"agree": 1, "disagree": 13, "too_close_to_tell": 1}, "on_each_pair's_order": {"agree": 77, "disagree": 3, "too_close_to_tell": 25}, "mean_difference": 1.8, "mean_absolute_difference_as_percent_of_the_mean_size": 193.7, "mean_absolute_difference_in_changes_between_members_as_percent_of_their_mean_size": 32.8}}}]}